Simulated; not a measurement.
{"formula": "Ti2Ge", "space_group": "P-62m", "property": "electron–phonon coupling and superconductivity", "method": {"name": "Harmonic phonons and their coupling to the electrons by linear response in r²SCAN, without spin–orbit coupling, and then the isotropic Eliashberg equations, with an assumed μ* of 0.13, the conventional value (arXiv:cond-mat/9604124), which we take at the phonons' root mean square energy", "program": "dft", "known_error": "In our tests on 39 superconductors it gave 0.3 to 5.5 times the measured transition temperature, and typically 1.3 times, on 20 its λ was typically 1.5 times the value inferred from experiment, and a few metals that hardly superconduct, or don't, got transitions of up to 12 K."}, "notes": ["The mesh of phonons stands for a supercell 14 Å wide. The electrons' smearing of 0.4 eV, with which the phonons were calculated, can hide a weak charge-density wave. For the sums over the Fermi surface, the phonons and their coupling were interpolated onto a much denser mesh.", "A transition temperature of zero means that none was found down to 0.1 K."], "caution": "Some of these results are doubtful; see the notes after them.", "values": {"electron_phonon_coupling_lambda": 0.23, "lambda_by_the_element_that_moves": {"Ti": 0.15, "Ge": 0.07}, "three_lowest_branches_share_of_lambda_percent": 16, "most_strongly_coupled_share_of_the_zone_that_gives_half_of_lambda_percent": 31, "superconducting_temperature_K": 0.0, "superconducting_temperature_at_other_mu_star_K": {"0.10": 0, "0.16": 0}, "superconducting_temperature_anisotropic_K": 0.0, "sommerfeld_coefficient_with_phonon_enhancement_mJ_per_K2_per_mol_of_formula_units": 4.5, "states_of_both_spins_at_fermi_level_per_eV_per_atom": 0.52, "plasma_energy_eV": 2.7, "root_mean_square_fermi_speed_1e6_m_per_s": 0.29, "coupling_weighted_logarithmic_mean_phonon_energy_meV": 24, "coupling_weighted_root_mean_square_phonon_energy_meV": 27, "lambda_times_mean_square_phonon_energy_meV2": 170, "phonon_energy_below_which_half_of_lambda_lies_meV": 27, "highest_phonon_energy_meV": 45}, "structure": {"cell": {"a": 6.928, "c": 3.517}, "sites": [["Ti", "3f", 0.4032, 0, 0], ["Ti", "3g", 0.7411, 0, 0.5], ["Ge", "1a", 0, 0, 0], ["Ge", "2d", "1/3", "2/3", 0.5]], "relaxed_in": "r²SCAN", "starting_structure": "a calculated one from the Alexandria database"}, "ground_state": {"method": "r²SCAN", "program": "dft", "energy_above_hull_meV_per_atom": 0, "magnetic_order": "none"}, "notes_on_the_results": {"notes": ["The density of states is averaged over much less than 0.1 eV, and a mean over that range differs from it.", "With an eighth of the points on the mesh for the Fermi surface, λ comes out within 1%. The full mesh's density of states is within 3% of the converged one. The phonons' own mesh wasn't refined."]}, "run_times": {"this_property": ["r²SCAN single point, 2 runs (9 atoms): 5 s (112 k-points) and 25 s (686 k-points) on 4 vCPUs (Intel Xeon).", "r²SCAN relaxation (9 atoms, 396 k-points, 3 steps): 13 s on 4 vCPUs (Intel Xeon 6975P-C).", "r²SCAN DFPT electron–phonon coupling with its ground state, Boltzmann resistivity and Eliashberg equations (9 atoms, 128 k-points, 16-point q-mesh, 3,456-point fine k- and q-mesh): 9.8 min on 60 vCPUs (Intel Xeon).", "Together these used 9.9 vCPU-hours."]}}